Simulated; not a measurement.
{"formula": "Na2Sc2RuO6", "space_group": "C2/m", "property": "band gap", "method": {"name": "HSE06, without phonons or spin–orbit coupling", "program": "dft", "known_error": "In our one test on a magnet of a 4d or 5d metal HSE06's gap was about 2 eV wider than the measured one, and in 44 magnetic insulators of 3d metals it missed by 0.7 eV on average."}, "notes": ["Whether the gap is direct is judged in the zone of the magnetic cell, which is twice as large as the crystal's primitive cell and folds its bands.", "The remaining notes are on the crystal's structure and ground state.", "r²SCAN can choose the wrong magnetic order, or give one to a crystal that really has none."], "caution": "The crystal's structure or ground state is in some doubt; see the notes after the results.", "structure": {"cell": {"a": 5.385, "b": 9.252, "c": 5.754, "beta": 107.53}, "sites": [["Na", "4g", 0, 0.162, 0], ["Sc", "4h", 0, 0.3371, 0.5], ["Ru", "2c", 0, 0, 0.5], ["O", "4i", 0.2573, 0, 0.3007], ["O", "8j", 0.2183, 0.1634, 0.6938]], "relaxed_in": "r²SCAN", "starting_structure": "a calculated one from the Alexandria database"}, "values": {"band_gap_eV": 2.29, "gap_type": "indirect", "least_direct_gap_eV": 2.33}, "ground_state": {"method": "r²SCAN", "program": "dft", "energy_above_hull_meV_per_atom": 51, "band_gap_eV": 0.73, "magnetic_order": "antiferromagnetic"}, "notes_on_the_results": {"notes": ["The remaining notes are on the crystal's structure and ground state.", "In its magnetic order, a distortion shifts atoms by up to 0.05 Å, which is averaged out in the structure that is given.", "The ground state leaves out spin–orbit coupling, which is strong on Ru, and can change or remove the moments, and with them the order and any gap."]}, "run_times": {"this_property": ["HSE06 single point with band energies (22 atoms, 32 k-points, bands at 6 k-points, spin-polarised): 61 s on 16 vCPUs (Intel Xeon)."]}}